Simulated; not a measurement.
{"formula": "CoPd2Pt2", "space_group": "I4/mmm", "property": "magnetic ground state among collinear orders", "method": {"name": "r²SCAN", "program": "dft", "known_error": "On metals of V to Ni other than oxides and halides in our tests, it told rightly whether a magnet has a net moment or is an antiferromagnet in 82 of 96, made strong magnets' net moments 14% too large on average, and gave moments to 13 of 22 that have no magnetic order. Its competing phases and elements may have used any of our builds. Put on one zero, their energies agreed within 0.13 meV per atom in nine of ten, but about one magnetic run in fifty ended in another state."}, "notes": ["The moments are spins alone, and a site's is that within a sphere whose radius is about 0.4 of its atom's shortest bond.", "The values with spin–orbit coupling rest on a further run, with no atom moved and the spins started along c. All the others leave it out.", "Moments that are too large can reverse the polarisation's sign, as they do in iron.", "In our tests r²SCAN made most magnetic metals' net moments too large, a few by over half. A weak moment can be several times too large, and even a large one may not be real."], "caution": "Some of these results are doubtful; see the notes after them.", "values": {"magnetic_order": "ferromagnetic", "kind_of_order_is_decided_in_this_method": true, "net_moment_μB_per_formula_unit": 3.33, "magnetisation_T": 0.54, "site_moments_μB": {"Co": 2.29, "Pd": 0.23, "Pt": 0.37}, "spin_polarisation_at_fermi_level_percent": -49, "with_spin_orbit": {"sizes_of_spin_moments_μB": {"Co": 2.25, "Pd": 0.22, "Pt": 0.35}, "net_spin_moment_μB_per_formula_unit": 3.23}, "without_it_on_the_same_k_points": {"sizes_of_spin_moments_μB": {"Co": 2.27, "Pd": 0.23, "Pt": 0.36}, "net_spin_moment_μB_per_formula_unit": 3.29}, "list_of_orders": [{"order": "parallel spins", "energy_meV_per_magnetic_atom": 0}, {"order": "spins opposed in none of the Co–Co pairs at 2.72 Å and all at 9.88 Å", "energy_meV_per_magnetic_atom": 13.5}, {"order": "spins opposed in 1/4 of the Co–Co pairs at 2.72 Å and 1/4 at 9.88 Å", "energy_meV_per_magnetic_atom": 74}, {"order": "spins opposed in 1/4 of the Co–Co pairs at 2.72 Å and 3/4 at 9.88 Å", "energy_meV_per_magnetic_atom": 78}, {"order": "spins opposed in all of the Co–Co pairs at 2.72 Å and half at 9.88 Å", "energy_meV_per_magnetic_atom": 194}]}, "structure": {"cell": {"a": 2.717, "c": 19.456}, "sites": [["Co", "2a", 0, 0, 0], ["Pd", "4e", 0, 0, 0.1977], ["Pt", "4e", 0, 0, 0.4081]], "relaxed_in": "r²SCAN", "starting_structure": "a calculated one from the Alexandria database"}, "ground_state": {"method": "r²SCAN", "program": "dft", "energy_above_hull_meV_per_atom": 0}, "notes_on_the_results": {"notes": ["By their coarse meshes of k-points, the list's energies can be several meV off.", "The polarisation is averaged over about 0.1 eV, and is negative since it favours the minority spin.", "This is the lowest state found from nine collinear starts. The list's distances and energies, per Co, are from rougher runs with fewer k-points, on the structure relaxed from parallel spins. With the two compared states relaxed and with the full k-points, the best other state lies 7.8 meV per Co higher. The list leaves out further states, from +111 up."]}}